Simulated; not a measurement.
{"formula": "Cr2V2OF6", "space_group": "Fd-3m", "property": "lattice thermal conductivity", "of": {"temperature_K": 300}, "method": {"name": "harmonic phonons by finite displacements in r²SCAN+U", "program": "Our DFT code for the forces and phonopy 4.13 for the interpolation, with our own scripts for the force constants and sums", "known_error": "In our tests of r²SCAN, 11 of 136 crystals with a measured structure had an imaginary mode, and in 7 crystals whose lowest mode was at 20i to 73i cm⁻¹, VASP's lay within 9 cm⁻¹ of it."}, "notes": ["Its magnetic state has less symmetry than its space group, as has any distortion that comes with it, which can split modes, and where it makes two kinds of one named point, the softer is listed.", "The remaining notes are on the crystal's structure and ground state.", "In our tests on five chlorides and bromides, the gap in r²SCAN with a U was up to 1.5 eV too narrow. We have tested no fluoride, whose gap may be several eV too narrow.", "r²SCAN+U can choose the wrong magnetic order, or give one to a crystal that really has none."], "caution": "Some of these results are doubtful; see the notes after them.", "structure": {"origin_choice": 2, "cell": {"a": 10.138}, "sites": [["Cr", "16c", 0, 0, 0], ["V", "16d", 0.5, 0.5, 0.5], ["O", "8a", 0.125, 0.125, 0.125], ["F", "48f", 0.406, 0.125, 0.125]], "relaxed_in": "r²SCAN+U (U = 1 eV on Cr and 1 eV on V)", "starting_structure": "a calculated one from the Open Quantum Materials Database"}, "values": {"conductivity_W_per_m_K": null}, "ground_state": {"method": "r²SCAN+U", "program": "our DFT code", "energy_above_hull_meV_per_atom": 169, "magnetic_order": "ferrimagnetic"}, "notes_on_the_results": {"notes": ["No conductivity was calculated, since the Boltzmann equation needs every phonon to be real.", "There are imaginary modes at 4 of the 4 wavevectors that were calculated. The lowest calculated mode is 97i cm⁻¹ at Γ. It has 100% of its kinetic energy on F. F moves furthest. So the crystal would distort at 0 K, unless zero-point motion prevents it. Heat can make such a structure stable, which harmonic phonons can't show.", "The remaining notes are on the crystal's structure and ground state.", "The lowest calculated mixture of competing phases rests on the fitted energy of Cr, with which that metal's compounds are usually off by 0.1 eV for each of its atoms, and seldom by over 0.3. Alloys and other metal-rich compounds of Cr are left out in r²SCAN+U, and one of them might lower the mixture.", "In its magnetic order, a distortion strains the crystal by up to 0.5% and shifts atoms by up to 0.01 Å, which is averaged out in the structure that is given."]}, "run_times": {"this_property": ["Our DFT code, r²SCAN+U single point, 70 runs (spin-polarised): from 37 s (22 atoms, 6×6×6 k-mesh) to 7.3 min (44 atoms, 108 k-points) on 16 vCPUs, summing to 3.7 h.", "Our DFT code, PBEsol+U single point, 4 runs (22 atoms, spin-polarised): from 8 s (3×3×3 k-mesh, light settings) to 12 s (50 k-points) on 4 vCPUs, summing to 40 s.", "Our DFT code, PBEsol+U single point, 2 runs (22 atoms, spin-polarised): 14 s (6×6×6 k-mesh) and 23 s (196 k-points) on 16 vCPUs (Intel Xeon).", "Our DFT code, PBEsol+U search for the lowest filling of the orbitals, 2 runs (22 atoms, 2×2×2 k-mesh, spin-polarised, light settings): 11 to 20 s each on 4 vCPUs (Intel Xeon).", "Our DFT code, PBEsol+U relaxation (22 atoms, 4×4×4 k-mesh, spin-polarised, 4 steps): 11 s on 16 vCPUs (Intel Xeon).", "Our DFT code, PBEsol+U single point with band energies, 2 runs (22 atoms, 196 k-points, spin-polarised): 9 s (bands at 18 k-points) and 21 s (bands at 61 k-points) on 16 vCPUs.", "Our DFT code, PBEsol+U DFPT permittivity and Born charges with their ground state (22 atoms, 196 k-points, further k-points of its own for the field's response, spin-polarised): 88 s on 16 vCPUs (Intel Xeon).", "phonopy, phonon spectrum and thermal properties from given force constants (22 atoms): 7 s on 4 vCPUs (Intel Xeon).", "phonopy, phonon density of states from given force constants (22 atoms): 2 s on 4 vCPUs (Intel Xeon).", "Together these used 61 vCPU-hours."]}}